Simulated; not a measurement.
{"fragment": "COOH", "formula": "CHO2", "covered_by": "(MeCp)*, 3 in the cell, or 1.7 a nm²", "abbreviations": {"MeCp": "methylcyclopentadienyl, C6H7"}, "face": "Rh(211)", "about": "Part of a network of reactions for the thermal atomic layer deposition of Rh on itself. The slab was cut from the crystal at rev-vdW-DF2's lattice (a = 3.811 Å), and is 8.4 Å thick, with its lowest 50% of atoms held. It has (111) terraces three atoms wide, between (100) steps. In rev-vdW-DF2's tests of this slab with Cl, CO and an adatom, a finer k-mesh than the energies' moved an energy of adsorption by up to 0.02 eV (1.3%), a wider cell (where the site was the same) by 0.006 eV (0.4%), and more held layers by 0.03 eV (1.7%), where the percentages are of those energies' mean size. The clean slab has no moment in rev-vdW-DF2, but r²SCAN+rVV10 has a magnetic state that is 2 meV an atom lower, which isn't used.", "method": "Plane-wave PAW DFT in our DFT code. rev-vdW-DF2 made the structures and vibrations, from starts that learned potentials proposed, and r²SCAN+rVV10, optB88-vdW and RPBE are single points on those structures. optB88-vdW is close kin to rev-vdW-DF2, so their agreement shows little. RPBE has no dispersion, so it binds large fragments too weakly, to the slab and to each other. A star marks what is adsorbed. Energies are electronic, with no zero-point energy unless they say so. PET-MAD ran with D3 dispersion. The slab is Rh120, with its lowest 60 atoms held, in a cell of 1.78 nm² by 25 Å, with a dipole correction. Its k-mesh is 2×2 shifted for structures and 2×2 shifted for energies, which are extrapolated from a Gaussian smearing of 0.2 eV. Each energy had a search for lower electronic states. rev-vdW-DF2's also tested for a magnet, and the other methods have spin only where it found one. In a bond or a structure the slab's atoms are marked (s) and the layer's (l), and z is from the slab's highest atom under the layer alone. Atoms count as bonded within 1.22 times the sum of their covalent radii plus 0.1 Å, and hollows of different stacking aren't told apart. Wavenumbers are with the slab held still, so by the reduced mass the stretch of a bond to one of its atoms is too low, by up to about half where that atom is much the lighter. The layer is held still too, so the stretch of a heavy atom's bond to one of its light atoms can be several times too low. The layer's copies are spectators, and whatever the equation names is added to them. Every structure has that same count, which stay whole on the slab but are arranged anew, and its energy is taken against the layer alone, as its own search arranged it, which needn't be the lowest way. What is added can squeeze the spectators into the rest of a small cell, which can cost more than on a wide face at this coverage. Only a metal atom that is added, bare or in a complex, may bond to spectators, and not if one of its ligands is their like. Any other bond to one counts as another species, and so as another step. Whether such a layer would form, or last at a process's temperature, isn't tested here.", "the_layer_alone_in_rev-vdW-DF2": {"copies_by_their_bonds": {"C to 1 Rh (×5)": 3}}, "known_errors": ["Against 9 binding energies of H, O and small molecules on Ru, Rh and Ir, derived from measurements, the mean absolute error was 0.33 eV (29% of the mean size) in rev-vdW-DF2, 0.49 (43%) in r²SCAN+rVV10, 0.33 (29%) in optB88-vdW and 0.29 (25%) in RPBE. In rev-vdW-DF2, all of them were too strong. RPBE's error is mostly that of NH₃ and two alkanes, which it binds too weakly or not at all. In rev-vdW-DF2, 7 differences between them of over 0.2 eV (0.61 on average) were 25% off, and 100% had the right sign. So rev-vdW-DF2 missed our pass mark (0.2 eV and 25%, with differences under 50% off and 85% right in sign). Trends between faces are barely tested. No measured case had a halogen, a precursor or a large ligand, or was on Mo or a compound.", "That check is of clean faces. Among spectators only two values were checked, water's binding among O on Ru and CO's barrier to burning among O on Rh (with 0.44 of a layer, against the measured 0.5), and the mean absolute error was 0.18 eV (20% of the mean size) in rev-vdW-DF2, 0.33 (37%) in r²SCAN+rVV10, 0.18 (21%) in optB88-vdW and 0.27 (30%) in RPBE. These are too few for a pass.", "A lower arrangement may exist. A fragment that is no step's reactant has seldom had such a start.", "Of 161 random states and tops on covered faces, a search twice as long from another seed found one lower by over 0.1 eV for 29 (18%), by 1.12 eV at most, and only a higher one for 25. It found one for 1 of the 2 that had none.", "In 14 random cases with no spin in the narrower cells, VASP's r²SCAN+rVV10 gave the saddles' heights over their two ends within 0.008 eV of this program's on average (1.0% of their mean size), and 0.04 eV at worst."], "search": "The learned potential PET-MAD relaxed 66 starts, and then 32 changes to the lowest. Some were set aside, as it bonded to a spectator (4 starts); a spectator broke up (2 starts). Another learned potential relaxed the lowest again. DFT relaxed 4 of the proposed structures.", "reaction": "2 H2O(g) + CH4(g) → COOH* + 3.5 H2(g)", "its_energy_eV": {"covered": {"rev-vdW-DF2": 0.82, "r²SCAN+rVV10": 0.93, "optB88-vdW": 0.73, "RPBE": 1.48, "range": "0.75 eV, 76% of their mean size (0.20 eV without RPBE)", "signs": "agree"}, "clean": {"rev-vdW-DF2": 0.97, "r²SCAN+rVV10": 1.05, "optB88-vdW": 0.89, "RPBE": 1.69}}, "rise_from_the_clean_face_eV": {"rev-vdW-DF2": -0.15, "r²SCAN+rVV10": -0.12, "optB88-vdW": -0.16, "RPBE": -0.21, "range": "0.09 eV, 56% of their mean size (0.04 eV without RPBE)", "signs": "agree"}, "in_rev-vdW-DF2": {"bonded": "O to 1 Rh; C to 1 Rh", "bonded_on_the_clean_face": "O to 1 Rh; C to 1 Rh", "bonds_to_the_slab_Å": {"O1–Rh(s)": [2.15], "C2–Rh(s)": [1.96]}, "own_bonds_Å": {"O1–C2": 1.26, "C2–O3": 1.35, "O3–H4": 0.98}, "bader_charge_e": -0.35, "bader_charges_e": {"O1": -1.09, "C2": 1.26, "O3": -1.07, "H4": 0.56}, "work_function_eV": {"the_layer_alone": 4.05, "with_it": 4.19}, "wavenumbers_cm-1": "29 97 142 247 337 480 593 693 1093 1213 1454 3516", "to_the_nearest_spectators_Å": ["O1–H(l) 2.54", "H4–H(l) 3.56", "O1–H(l) 3.82"], "structure_Å": "O1 0.00 0.00 1.99; C2 -0.26 1.22 1.79; O3 -0.26 2.01 2.88; H4 -0.48 2.91 2.55; Rh(s) -0.03 -0.71 -0.04; Rh(s) -0.59 1.90 -0.02; H(l) 1.39 -2.00 2.71; H(l) 1.94 5.32 1.56; H(l) 3.64 -1.15 1.80"}, "notes": ["Some of the clean face's values are from a cell of another width."], "run_times": ["a search for a fragment's layers with the learned potential PET-MAD (250 atoms): 10,582 s on 16 vCPUs (AMD EPYC).", "anneals by molecular dynamics, and relaxations with a learned potential, and not DFT (159 atoms): 96 s on one shared H100.", "relaxations with a learned potential, and not DFT, 2 runs (159 to 163 atoms): 2 s each on one shared H100.", "rev-vdW-DF2 relaxation of a slab in our DFT code, 8 runs (159 to 163 atoms): 344 to 1,196 s each on 16 vCPUs (AMD EPYC, Intel Xeon).", "rev-vdW-DF2 single point on a slab in our DFT code, with a search for lower electronic states, 4 runs (159 to 163 atoms): 113 to 1,193 s each on 16 vCPUs (AMD EPYC, Intel Xeon).", "a search for a fragment's poses with the learned potential PET-MAD (124 atoms): 1,204 s on 16 vCPUs (Intel Xeon).", "a search for a fragment's poses among spectators with the learned potential PET-MAD (163 atoms): 703 s on 16 vCPUs (Intel Xeon).", "r²SCAN+rVV10 single point on a slab in our DFT code, with a search for lower electronic states, 2 runs (159 to 163 atoms): 278 to 660 s each on 16 vCPUs (AMD EPYC, Intel Xeon).", "optB88-vdW single point on a slab in our DFT code, with a search for lower electronic states, 2 runs (159 to 163 atoms): 123 to 144 s each on 16 vCPUs (AMD EPYC).", "RPBE single point on a slab in our DFT code, with a search for lower electronic states, 2 runs (159 to 163 atoms): 96 to 156 s each on 16 vCPUs (AMD EPYC, Intel Xeon).", "rev-vdW-DF2 force constants of an adsorbate by finite differences in our DFT code (163 atoms): 1,673 s on 16 vCPUs (Intel Xeon)."]}